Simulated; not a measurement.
{"formula": "MnRh2Te2Se2", "space_group": "C2/m", "property": "magnetic moments under pressure", "method": {"name": "r²SCAN, from cells of slightly less and more volume with the shape and atoms relaxed, at 0 K", "program": "dft", "known_error": "In our tests of r²SCAN on three strongly magnetic metals, the net moment's fall with pressure was within 12% of the measured one in two of them, but three times too small in YFe₂, and in 29 crystals whose d ln m/d ln V was 1 or more, another meta-GGA found no magnetic order in half, and typically differed by a factor of two in the rest."}, "notes": ["The values leave out spin–orbit coupling.", "The remaining notes are on the crystal's structure and ground state.", "r²SCAN can give a metal moments that are too large, or that the real one lacks, and can choose the wrong order."], "caution": "The crystal's structure or ground state is in some doubt; see the notes after the results.", "structure": {"cell": {"a": 12.92, "b": 3.854, "c": 6.927, "beta": 118.65}, "sites": [["Mn", "2a", 0, 0, 0], ["Rh", "4i", 0.248, 0, 0.2476], ["Te", "4i", 0.1355, 0, 0.4819], ["Se", "4i", 0.3663, 0, 0.0315]], "relaxed_in": "r²SCAN", "starting_structure": "a calculated one from the Open Quantum Materials Database"}, "values": {"log_moment_slope_with_log_volume": 0.3, "hydrostatic_bulk_modulus_GPa": 63.6}, "ground_state": {"method": "r²SCAN", "program": "dft", "energy_above_hull_meV_per_atom": 46, "magnetic_order": "antiferromagnetic"}, "notes_on_the_results": {"notes": ["With 2% less and more volume (steps of 0.02 in ln V), and the shape and atoms relaxed, in the same magnetic order, the pressure changes by +1.34 and −1.21 GPa, which is a bulk modulus of 63.6 GPa. Each 1% of volume changes a by 0.49%, b by 0.15% and c by 0.19%, and the angles too.", "The integral of the spin density's size, which is 0.68 μB per atom, changes by −0.63% when squeezed and by +0.56% when stretched, so d ln m/d ln V is 0.30.", "The remaining notes are on the crystal's structure and ground state.", "The ground state's bands, in r²SCAN, touch or overlap only slightly, and that functional can close a real gap."]}, "run_times": {"this_property": ["r²SCAN relaxation in a fixed cell, 9 runs (14 atoms, 336 k-points, spin-polarised): from 73 s (3 steps) to 2.2 min (5 steps) on 16 vCPUs (AMD EPYC), summing to 14 min."]}}